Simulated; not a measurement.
{"material": "amorphous SiO₂/largely crystalline HfO₂ with an oxide layer of 75% Dy and 25% Ba", "family": "dipole layers between amorphous silica and largely crystalline hafnia", "design": {"dopant": "Dy", "codopant": "Ba", "share": 25}, "added_cations_1e14_per_cm2": {"Ba": 1.81, "Dy": 5.44}, "method": "Learned potentials made this structure. NEP89 quenched the two films, and PET-MAD relaxed them, and then, with every mass set to 25 u, melted the middle of the stack at 5000 K, held it at 3200 K for 4.5 ps, cooled it to 1400 K in 9 ps and then to 100 K, and relaxed it. r²SCAN in our DFT code at 500 eV (PAW, Γ point, dipole correction) then relaxed it for up to 12 steps, towards 0.12 eV/Å. Atoms tagged 0 stayed where the potentials put them, and those tagged 2 moved as one body. The undoped stacks' and crystalline oxides' values were calculated beforehand in our DFT code, with the same PAW files. A threshold shift is the vacuum step of a blank, which is the same stack with a layer of HfO₂, less this stack's. The learned potential is poor for open 4f shells, so it melted Y in place of Dy, and only the DFT relaxation tells the two apart. There Dy is trivalent, with its 4f electrons held in the core, so their levels are left out of the gap.", "check_against_measurements": "This method missed its check: for six elements, differences between mean shifts were 0.32 V off, where 0.25 was allowed and predicting no change gives 0.44. That supports a large change's direction, and not its size. The other quantities are unchecked. No measured shift was compared for Ba. Measured with Dy alone, in other stacks: about −0.25 V from a 1 nm cap, of which an unknown share reached the interface (Van Elshocht et al., Journal of Vacuum Science and Technology B 27, 209, 2009).", "limits": "There is no silicon channel, gate metal or fixed charge, and the layer was put at the interface by hand. The potentials have no explicit long-range electrostatics. PET-MAD's energies favour large dipoles more than r²SCAN's do, so it probably exaggerates differences between layers. The slab's free faces can set its gap. The melt's height is fixed by an assumed volume for each oxide, which the added thickness mostly repeats.", "note": "This is one small glass. Its step scatters from glass to glass by 0.6 to 1.2 V, depending on the layer, so only the mean of many is a prediction. A state's shares are as our DFT code divides it among the atoms, and another division would give other shares.", "caution": "Some of these results are doubtful; see the notes after them.", "zero_of_the_shifts": "The blank only adds HfO₂ to HfO₂, which should shift nothing, yet its vacuum step lies 0.26 ± 0.05 V from that of the stack with no layer, for an unknown cause. So the zero of these shifts is unsure by about that much, and those from the blank were mostly more negative than the measured ones.", "threshold_shift_of_all_cells_V": {"mean": -0.667, "standard_error": 0.075, "cells": 128, "mean_from_the_stack_with_no_layer": -0.402}, "r2SCAN": {"vacuum_step_hafnia_less_silica_eV": -0.075, "slab_gap_eV": 3.73, "highest_filled_state_shares": {"O": 0.95, "Si": 0.0, "Hf": 0.05, "Dy": 0.0, "Ba": 0.0}, "lowest_empty_state_shares": {"O": 0.52, "Si": 0.02, "Hf": 0.23, "Dy": 0.06, "Ba": 0.17}, "threshold_shift_V": -1.276, "largest_force_left_eV_per_angstrom": 0.093, "dopants": {"Ba": {"effective_coordination_number": 5.03, "oxygen_bond_angstrom": 2.701, "share_of_its_oxygens_on_Si": 0.1, "share_of_its_oxygens_on_Hf": 0.9}, "Dy": {"effective_coordination_number": 5.34, "oxygen_bond_angstrom": 2.249, "share_of_its_oxygens_on_Si": 0.45, "share_of_its_oxygens_on_Hf": 0.55}}, "Si_O_Si_bridges": 43, "oxygens_on_one_Si": 10, "O_O_bonds": 0}, "structure_from_the_learned_potentials": {"cell_angstrom": [10.5, 10.5, 29.0], "elements": "O O O O Si O O Si O Si O Si O O O O O Si Si O O Si Si Si O Si O O O Si O O O Si Si O O O Si O Si O O Si O Si O O Si O O O O O Si O O O O O O Si O Si Si O O O Si O O Si O O Hf O O O O O Hf O Hf Hf O O O Hf Hf O Hf Hf O O Hf Hf O O O O O O O O O Hf O O Hf Hf O O O O O O O Hf O O O Hf Hf Hf O Hf Hf O O O Hf O O O Hf O O O Hf O Hf O Hf O Dy O O Dy O O O Ba O O Dy O O O Dy Dy Dy Ba O", "tags": "1110101011001110101010100111111101010000011100000000000110011100111100011122121222121121222221111111221212212122121121211121112222122112211121221111111111111111111", "positions_angstrom": [[3.643, 7.328, 13.422], [7.605, 7.97, 9.813], [9.694, 2.099, 12.173], [5.884, 2.443, 5.477], [0.683, 9.294, 11.51], [0.564, 1.267, 5.392], [6.328, 9.281, 11.659], [8.22, 1.629, 8.277], [9.061, 6.001, 9.066], [2.162, 5.522, 10.088], [4.979, 0.571, 7.242], [3.121, 4.092, 7.66], [6.813, 6.786, 12.136], [0.702, 9.229, 9.887], [1.599, 8.152, 12.284], [8.508, 2.124, 5.237], [10.204, 7.286, 15.104], [9.2, 8.319, 5.854], [1.74, 8.427, 8.931], [8.0, 7.351, 5.248], [5.602, 0.669, 9.95], [5.835, 0.018, 8.495], [0.174, 5.749, 14.887], [1.862, 1.843, 8.754], [3.276, 1.653, 5.608], [4.493, 8.03, 8.875], [8.464, 1.823, 9.842], [3.234, 4.822, 9.109], [1.39, 5.844, 13.768], [2.299, 6.708, 12.776], [1.787, 6.952, 9.512], [0.736, 4.791, 10.126], [7.012, 6.582, 7.525], [9.767, 5.485, 10.419], [3.934, 6.487, 6.147], [3.236, 9.004, 9.207], [9.583, 1.3, 7.474], [5.411, 6.386, 5.452], [4.66, 1.943, 6.427], [0.157, 7.94, 5.205], [6.974, 6.236, 5.924], [9.741, 9.351, 12.184], [2.958, 1.47, 9.873], [9.721, 2.502, 10.611], [1.915, 0.639, 7.662], [9.534, 1.0, 5.87], [1.792, 3.168, 7.792], [2.84, 7.321, 5.287], [8.152, 7.243, 8.485], [7.395, 0.229, 8.089], [2.162, 9.77, 5.402], [4.149, 7.168, 7.588], [7.429, 4.682, 5.606], [3.195, 5.057, 6.372], [1.643, 8.293, 5.784], [3.991, 10.451, 11.841], [5.048, 7.32, 10.225], [9.048, 9.944, 5.603], [7.467, 2.858, 7.519], [0.603, 4.953, 16.181], [2.759, 5.726, 11.571], [5.6, 0.224, 11.516], [4.41, 3.12, 7.516], [1.981, 0.748, 6.017], [2.835, 1.084, 11.447], [0.538, 2.081, 9.762], [5.697, 8.95, 8.403], [1.519, 0.19, 11.92], [7.337, 3.072, 5.911], [9.196, 7.953, 7.457], [1.437, 8.235, 7.381], [6.451, 7.792, 10.951], [0.692, 9.578, 17.924], [0.678, 8.327, 20.126], [2.465, 0.46, 23.367], [0.712, 6.858, 23.791], [4.521, 6.056, 16.1], [2.468, 9.706, 21.783], [9.058, 0.557, 19.296], [5.966, 9.714, 21.78], [9.464, 0.461, 23.365], [5.965, 7.187, 21.98], [9.525, 9.19, 19.275], [5.965, 0.464, 23.364], [5.752, 5.903, 19.384], [6.049, 4.093, 13.334], [5.965, 1.937, 21.974], [7.35, 2.289, 16.49], [7.716, 8.3, 22.263], [7.716, 4.418, 23.736], [5.964, 5.713, 23.368], [0.716, 3.046, 22.265], [4.216, 4.417, 23.74], [7.073, 7.09, 14.802], [4.662, 2.609, 13.67], [0.127, 9.047, 16.088], [6.078, 1.356, 12.545], [4.777, 9.247, 15.351], [5.672, 8.099, 17.7], [2.602, 7.48, 18.252], [0.715, 4.416, 23.737], [9.466, 7.182, 21.971], [6.606, 0.488, 16.848], [7.718, 6.86, 23.79], [7.802, 8.296, 20.059], [7.716, 3.05, 22.263], [2.465, 7.179, 21.977], [9.378, 5.128, 14.067], [4.214, 8.298, 22.267], [9.398, 2.409, 19.419], [7.715, 9.668, 23.738], [0.714, 9.666, 23.734], [7.706, 3.19, 20.116], [2.465, 1.929, 21.976], [2.935, 4.384, 18.066], [4.166, 8.51, 20.176], [4.213, 6.859, 23.795], [5.961, 4.041, 19.649], [9.466, 1.932, 21.976], [3.371, 2.094, 17.229], [4.339, 2.982, 20.108], [2.651, 2.57, 19.141], [4.214, 3.05, 22.265], [4.548, 0.577, 16.4], [6.098, 3.628, 17.657], [3.754, 7.89, 16.756], [2.464, 5.71, 23.369], [5.964, 4.465, 21.782], [4.214, 1.609, 23.791], [4.216, 9.667, 23.74], [2.396, 9.304, 19.337], [7.714, 1.611, 23.789], [9.462, 9.71, 21.78], [8.696, 9.367, 14.82], [5.914, 7.808, 19.592], [9.466, 4.459, 21.779], [0.715, 1.607, 23.795], [0.753, 3.137, 19.825], [4.278, 4.113, 16.634], [3.556, 3.917, 14.75], [9.465, 5.712, 23.363], [2.176, 0.75, 19.461], [0.716, 8.295, 22.262], [2.467, 4.458, 21.784], [2.964, 9.498, 13.949], [0.593, 0.123, 14.87], [8.974, 2.813, 17.567], [8.717, 7.453, 13.358], [8.313, 2.241, 14.725], [3.091, 2.378, 12.339], [3.631, 9.839, 17.671], [1.352, 2.623, 15.318], [9.73, 6.508, 11.614], [9.056, 4.033, 10.831], [9.341, 0.48, 13.651], [5.505, 2.453, 15.565], [8.946, 8.535, 17.446], [3.582, 0.994, 14.636], [5.42, 6.132, 13.952], [8.178, 3.707, 13.048], [7.115, 8.742, 16.189], [0.912, 5.788, 18.82], [2.091, 8.446, 15.63]]}, "structure_after_r2SCAN": {"cell_angstrom": [10.5, 10.5, 29.0], "elements": "O O O O Si O O Si O Si O Si O O O O O Si Si O O Si Si Si O Si O O O Si O O O Si Si O O O Si O Si O O Si O Si O O Si O O O O O Si O O O O O O Si O Si Si O O O Si O O Si O O Hf O O O O O Hf O Hf Hf O O O Hf Hf O Hf Hf O O Hf Hf O O O O O O O O O Hf O O Hf Hf O O O O O O O Hf O O O Hf Hf Hf O Hf Hf O O O Hf O O O Hf O O O Hf O Hf O Hf O Dy O O Dy O O O Ba O O Dy O O O Dy Dy Dy Ba O", "tags": "1110101011001110101010100111111101010000011100000000000110011100111100011122121222121121222221111111221212212122121121211121112222122112211121221111111111111111111", "positions_angstrom": [[3.86, 7.266, 13.375], [7.652, 8.02, 9.792], [9.7, 2.015, 12.126], [5.884, 2.443, 5.477], [0.83, 9.255, 11.526], [0.564, 1.267, 5.392], [6.369, 9.284, 11.655], [8.22, 1.629, 8.277], [9.038, 5.98, 9.069], [2.217, 5.523, 10.06], [4.979, 0.571, 7.242], [3.121, 4.092, 7.66], [6.98, 6.812, 12.115], [0.792, 9.225, 9.903], [1.781, 8.142, 12.298], [8.508, 2.124, 5.237], [10.464, 7.194, 15.054], [9.2, 8.319, 5.854], [1.805, 8.432, 8.92], [8.0, 7.351, 5.248], [5.609, 0.665, 9.946], [5.835, 0.018, 8.495], [0.38, 5.638, 14.824], [1.862, 1.843, 8.754], [3.276, 1.653, 5.608], [4.549, 8.021, 8.869], [8.444, 1.875, 9.828], [3.29, 4.814, 9.093], [1.621, 5.77, 13.741], [2.492, 6.679, 12.757], [1.867, 6.954, 9.482], [0.792, 4.792, 10.03], [7.012, 6.582, 7.525], [9.835, 5.48, 10.387], [3.934, 6.487, 6.147], [3.299, 9.013, 9.186], [9.583, 1.3, 7.474], [5.411, 6.386, 5.452], [4.66, 1.943, 6.427], [0.157, 7.94, 5.205], [6.974, 6.236, 5.924], [9.901, 9.316, 12.228], [2.944, 1.498, 9.903], [9.729, 2.488, 10.596], [1.915, 0.639, 7.662], [9.534, 1.0, 5.87], [1.792, 3.168, 7.792], [2.84, 7.321, 5.287], [8.152, 7.243, 8.485], [7.395, 0.229, 8.089], [2.162, 9.77, 5.402], [4.149, 7.168, 7.588], [7.429, 4.682, 5.606], [3.195, 5.057, 6.372], [1.643, 8.293, 5.784], [4.033, 10.419, 11.831], [5.131, 7.32, 10.213], [9.048, 9.944, 5.603], [7.467, 2.858, 7.519], [0.762, 4.841, 16.135], [2.858, 5.71, 11.514], [5.64, 0.22, 11.514], [4.41, 3.12, 7.516], [1.981, 0.748, 6.017], [2.897, 1.086, 11.483], [0.522, 2.066, 9.723], [5.731, 8.947, 8.362], [1.56, 0.211, 11.943], [7.337, 3.072, 5.911], [9.196, 7.953, 7.457], [1.437, 8.235, 7.381], [6.529, 7.806, 10.956], [1.119, 9.458, 17.915], [1.184, 8.204, 20.122], [3.005, 0.352, 23.35], [1.252, 6.751, 23.774], [4.915, 5.916, 16.107], [3.008, 9.599, 21.766], [9.453, 0.378, 19.331], [6.506, 9.606, 21.762], [10.004, 0.353, 23.348], [6.505, 7.079, 21.963], [10.011, 9.041, 19.286], [6.505, 0.356, 23.347], [6.197, 5.776, 19.346], [6.19, 4.094, 13.418], [6.505, 1.829, 21.957], [7.763, 2.178, 16.51], [8.256, 8.193, 22.246], [8.256, 4.31, 23.719], [6.505, 5.605, 23.351], [1.257, 2.938, 22.248], [4.756, 4.31, 23.723], [7.388, 7.128, 14.768], [4.814, 2.558, 13.744], [0.521, 8.892, 16.097], [6.129, 1.354, 12.525], [5.102, 9.112, 15.339], [6.113, 7.983, 17.699], [3.064, 7.329, 18.3], [1.255, 4.308, 23.719], [10.006, 7.074, 21.953], [7.029, 0.376, 16.841], [8.258, 6.753, 23.773], [8.306, 8.136, 20.052], [8.256, 2.943, 22.245], [3.005, 7.071, 21.96], [9.568, 5.093, 13.977], [4.754, 8.191, 22.25], [9.896, 2.206, 19.438], [8.256, 9.56, 23.721], [1.254, 9.558, 23.717], [8.26, 3.091, 20.087], [3.005, 1.821, 21.958], [3.192, 4.162, 18.007], [4.684, 8.416, 20.16], [4.753, 6.751, 23.778], [6.508, 3.936, 19.657], [10.006, 1.824, 21.958], [3.986, 1.939, 17.413], [4.887, 2.896, 20.101], [3.144, 2.445, 19.263], [4.755, 2.942, 22.248], [4.979, 0.447, 16.406], [6.604, 3.522, 17.658], [4.17, 7.758, 16.771], [3.005, 5.602, 23.352], [6.505, 4.357, 21.764], [4.755, 1.501, 23.774], [4.757, 9.56, 23.723], [2.89, 9.18, 19.355], [8.254, 1.503, 23.772], [10.003, 9.602, 21.763], [9.162, 9.408, 14.906], [6.409, 7.677, 19.58], [10.006, 4.351, 21.762], [1.255, 1.5, 23.777], [1.219, 3.005, 19.849], [4.687, 3.971, 16.686], [3.716, 3.714, 14.973], [10.005, 5.604, 23.345], [2.572, 0.633, 19.412], [1.256, 8.188, 22.245], [3.008, 4.35, 21.767], [3.207, 9.444, 14.04], [1.152, -0.047, 14.877], [9.501, 2.514, 17.542], [8.984, 7.449, 13.324], [8.716, 2.166, 14.744], [3.225, 2.335, 12.409], [4.049, 9.698, 17.666], [1.622, 2.458, 15.938], [9.919, 6.553, 11.532], [9.149, 4.042, 10.877], [9.904, 0.477, 13.71], [5.903, 2.366, 15.544], [9.396, 8.339, 17.464], [3.918, 0.907, 14.727], [5.701, 6.177, 13.958], [8.32, 3.598, 13.103], [7.575, 8.672, 16.234], [1.297, 5.682, 18.831], [2.445, 8.22, 15.674]]}, "notes_on_the_results": {"known_limit": "Where our DFT code holds a lanthanide's 4f shell in the core, it uses pslibrary's PAW files with an added f projector. That projector was set by agreement with VASP, so a repeat in VASP isn't wholly independent. "}, "run_times": ["melt and quench of 2 cells with the learned potential PET-MAD, 64 runs (163 atoms): 2,041 to 4,757 s each on 4 vCPUs (AMD EPYC, Intel Xeon).", "r²SCAN relaxation in our DFT code, 128 runs (163 atoms): 119 to 1,450 s each on 16 vCPUs (AMD EPYC, Intel Xeon).", "HSE06 single point in our DFT code, 4 runs (163 atoms): 458 to 1,595 s each on 16 vCPUs (AMD EPYC, Intel Xeon)."]}